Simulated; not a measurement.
{"material": "amorphous Si₅₇Ba₂₇B₁₆ oxynitride with 55% N", "nominal_atomic_percent": {"B": 6.97, "Ba": 11.77, "N": 31.03, "O": 25.38, "Si": 24.85}, "how_its_cells_were_made": "The learned potential PET-MAD-S 1.6 cooled 6 melts of about 100 atoms (starting temperature 4000 to 4500 K) at 110 to 120 K/ps, with its pressure corrected to DFT's, to 45% of their starting temperature, and then to 300 K in a few ps. VASP, in r²SCAN+rVV10 without spin, then relaxed each glass's atoms and volume at 0 K. Springs kept the hot anions from pairing. So fast a quench leaves more disorder than a real glass has, and the composition may really crystallise or unmix.", "caution": "Some of these results are doubtful; see the notes after them.", "cell": "Number 1 of 6. One cell's values scatter about the glass's.", "atoms_in_the_cell": {"B": 7, "Ba": 12, "N": 31, "O": 26, "Si": 25}, "structure": {"method": "A learned potential's quench, last relaxed in r²SCAN+rVV10 by our DFT code.", "cubic_cell_side_angstrom": 11.297, "positions_angstrom": {"B": [[8.36, 3.89, 6.79], [11.2, 1.36, 8.01], [1.16, 4.02, 4.79], [5.62, 6.32, 0.29], [1.6, 8.04, 7.33], [3.19, 3.38, 10.12], [4.89, 1.41, 5.77]], "Ba": [[2.23, 6.98, 10.61], [5.81, 9.5, 9.81], [4.43, 4.56, 7.28], [7.25, 1.25, 3.97], [9.04, 5.51, 4.02], [0.88, 3.34, 0.75], [11.28, 4.71, 8.45], [3.1, 10.31, 3.06], [7.69, 8.65, 2.18], [6.88, 3.47, 0.23], [7.83, 1.16, 8.28], [10.18, 9.41, 5.72]], "N": [[5.18, 1.04, 7.21], [2.71, 7.34, 7.94], [8.8, 3.68, 8.17], [1.38, 9.51, 7.77], [2.18, 3.08, 5.14], [3.42, 2.97, 0.13], [1.34, 0.51, 4.5], [10.05, 10.72, 11.29], [0.06, 1.92, 6.68], [5.54, 1.53, 1.56], [3.57, 11.15, 9.18], [6.38, 7.19, 10.95], [1.31, 7.65, 3.31], [4.01, 9.62, 6.92], [10.55, 0.07, 8.48], [10.8, 8.02, 1.04], [2.52, 0.83, 7.1], [7.88, 7.65, 5.67], [11.02, 5.4, 2.16], [1.47, 5.39, 4.41], [4.82, 2.62, 5.15], [7.4, 5.09, 6.82], [0.82, 7.56, 6.25], [4.94, 5.38, 0.9], [8.7, 3.06, 5.68], [8.13, 0.88, 1.58], [1.12, 11.04, 10.2], [6.82, 10.11, 6.73], [5.48, 7.12, 7.25], [11.13, 10.07, 3.1], [8.68, 6.05, 0.78]], "O": [[11.11, 3.64, 4.74], [3.81, 2.68, 8.98], [3.08, 0.41, 0.74], [5.6, 8.7, 4.47], [5.83, 6.08, 4.86], [4.91, 0.15, 5.07], [10.13, 1.81, 11.13], [6.19, 10.2, 0.97], [6.3, 4.38, 9.25], [10.91, 1.2, 2.12], [2.39, 4.41, 9.71], [9.9, 7.78, 3.61], [4.04, 4.43, 3.39], [4.31, 7.01, 2.89], [10.01, 1.06, 4.48], [8.32, 6.21, 9.28], [8.65, 8.44, 10.71], [11.17, 5.71, 10.78], [3.16, 9.3, 11.05], [0.26, 2.05, 9.15], [2.38, 5.61, 1.76], [3.42, 7.37, 5.29], [3.19, 2.09, 2.73], [7.89, 10.02, 4.29], [10.97, 8.78, 9.66], [6.75, 0.77, 10.47]], "Si": [[8.04, 6.88, 10.76], [1.58, 1.51, 5.81], [4.84, 7.26, 4.38], [10.38, 6.23, 0.82], [10.22, 2.39, 5.46], [3.96, 5.53, 2.22], [7.64, 4.9, 8.54], [11.25, 0.35, 3.53], [6.75, 6.57, 6.26], [3.93, 1.81, 1.2], [1.66, 7.03, 4.94], [11.09, 8.46, 2.75], [3.8, 1.27, 8.25], [3.61, 3.0, 4.06], [10.15, 9.04, 11.09], [2.74, 10.8, 10.69], [6.64, 0.46, 0.8], [2.75, 10.5, 7.7], [10.93, 0.68, 10.19], [4.03, 7.88, 7.1], [1.12, 5.98, 2.81], [5.31, 10.69, 6.53], [0.37, 10.08, 8.97], [7.1, 9.12, 5.36], [9.67, 0.71, 1.06]]}}, "density": {"method": "The volume that VASP's r²SCAN+rVV10 gave after the learned potential's quench.", "known_error": "It was 4% from the measured density (root mean square) in 45 oxide glasses and dense films.", "g_per_cm3": 3.77}, "thermal_conductivity": {"method": "Calculated by the harmonic theory of Allen and Feldman, in r²SCAN+rVV10 without spin, by our plane-wave PAW DFT code. That relaxed the cell's atoms again at its volume, to 0.003 eV/Å, and found its force constants by perturbation theory, at 500 eV and Γ. They were interpolated to 4×4×4 wavevectors, with the long-ranged forces of the Born charges. A mode's diffusivity sums its couplings to the others by the heat flux, and we gave that sum's delta function a Gaussian's standard deviation of 1.5 meV, which is four spacings of the lower half of the modes. The modes have Bose–Einstein statistics, and the structure is frozen at every temperature. Anharmonicity, the long free paths of sound waves, any electrons' heat and a film's interfaces are left out.", "known_error": "It usually reads low, and it failed its check on films. For about 55 bulk oxide glasses at room temperature, it gave a median 0.8 of the measured value, and 0.65 to 1.1 for eight in ten. About a quarter of those were measured as diffusivities, which we multiplied by our own heat capacities. For 19 oxide and nitride films the median was 0.8 too, but that range was 0.5 to 1.6, and it predicted the changes between one laboratory's films no better than assuming none. In–Zn and In–Ga–Zn oxides read 0.45 to 0.75, and no oxide of Hf or Zr could be checked. Other temperatures are nearly unchecked, and the cold values can be much lower still, as Si₃N₄'s was at 100 K.", "at_300_k_w_per_m_k": 0.621, "along_x_y_and_z_at_300_k_w_per_m_k": [0.563, 0.627, 0.674], "by_temperature_w_per_m_k": {"100 K": 0.297, "150 K": 0.417, "200 K": 0.505, "250 K": 0.571, "300 K": 0.621, "400 K": 0.69, "500 K": 0.732, "600 K": 0.759}}, "dielectric_response": {"method": "Perturbation theory in r²SCAN+rVV10 by our DFT code, on a shifted 2×2×2 mesh, with the ions' part from the harmonic modes at Γ. One soft mode can dominate that part in a cell.", "known_error": "These weren't themselves checked against measurements. In 356 oxide cells both constants were a median 2% above those of a method in VASP, whose static constant erred by about 25% against measured oxides. That one was 1.6 to 1.8 times too high for five of nine films with much La or Zr, and only 0.4 to 0.6 of the four highest measured constants, those of Nb₂O₅, SrTa₂O₆, LaLuO₃ and a bismuth borate.", "electronic_dielectric_constant": 3.37, "static_dielectric_constant": 10.8, "mean_born_charges_e": {"B": 1.9, "Ba": 2.68, "N": -2.28, "O": -1.99, "Si": 3.09}}, "notes_on_the_results": {"caution": ["In this cell, as last relaxed in r²SCAN+rVV10 by our DFT code, boron has only two neighbours within 2 Å at 1 of 7 sites. The learned potential's fast quench often leaves such atoms, which a real glass needn't have. In r²SCAN+rVV10, cells with them typically have a harmonic mode at 1,800 to 2,100 cm⁻¹, which cells without them lack."]}, "run_times": ["r²SCAN+rVV10 relaxation, perturbation theory with a field and Allen–Feldman sums in our DFT code (101 atoms): 402 s on 16 vCPUs (AMD EPYC)."]}